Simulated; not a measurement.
{"formula": "Ca3Cu2O5", "space_group": "Immm", "property": "surface energy and band edges", "of": {"face": "(0 0 1)", "termination": "O, with Ca at 0.15 Å beneath it as cut"}, "method": {"name": "r²SCAN on a slab, with HSE06 for the band edges that are marked so", "program": "dft", "known_error": "Magnets with a gap are untested, and on ten faces of other crystals ionisation energies were on average 0.8 eV too low in r²SCAN and 0.4 eV off in HSE06, and up to 1.7 and 1.1 too low."}, "notes": ["The slab was started in the crystal's magnetic order, and no other was tried at the face.", "The moments are sizes, for each element's outermost atoms, however deep those lie. Each is within a sphere whose radius is about 0.4 of its atom's shortest bond, so a change in that bond at the face changes the value by that alone.", "The cut breaks 16.4 Ca–O (2.31 Å) bonds per nm², for the two new faces together.", "The slab's atoms weren't shaken in DFT, so any distortion that orders the orbitals at the face may have been missed. In our tests with a U on six faces whose ions have a choice of orbitals, shaking lowered two surface energies, by 12 and 23%.", "The slab is bare and stoichiometric. A learned potential (PET-OMat) chose its cut and starting positions, from which r²SCAN relaxed it, with its middle held. A reconstruction may have been missed.", "The remaining notes are on the crystal's structure and ground state.", "r²SCAN can choose the wrong magnetic order, or give one to a crystal that really has none."], "caution": "The crystal's structure or ground state is in some doubt; see the notes after the results.", "values": {"surface_energy_J_per_m2": 0.91, "ionisation_energy_eV": 3.55, "electron_affinity_eV": 2.59, "ionisation_energy_hse06_eV": 4.72, "electron_affinity_hse06_eV": 1.67, "gap_at_face_eV": 0.95, "tensile_surface_stress_averaged_over_directions_N_per_m": 2.2, "outer_atoms_move_out_from_slab_middle_A": {"O": 0.0}, "moment_within_spheres_of_topmost_atoms_μB": {"Cu": 0.46}, "their_moment_within_spheres_in_the_crystal_μB": {"Cu": 0.48}}, "structure": {"cell": {"a": 3.215, "b": 3.801, "c": 19.801}, "sites": [["Ca", "2a", 0, 0, 0], ["Ca", "4i", 0, 0, 0.188], ["Cu", "4i", 0, 0, 0.4024], ["O", "2c", 0.5, 0.5, 0], ["O", "4i", 0, 0, 0.3046], ["O", "4j", 0.5, 0, 0.0961]], "relaxed_in": "r²SCAN", "starting_structure": "a calculated one, made by putting other elements into a structure from the Materials Project or the Crystallography Open Database and relaxing it with the learned potential PET-OMat", "slab": {"atoms": 60, "thickness_A": 29.7, "surface_cell": {"a": 4.98, "b": 4.98, "gamma": 99.6}}}, "ground_state": {"method": "r²SCAN", "program": "dft", "energy_above_hull_meV_per_atom": 4, "magnetic_order": "antiferromagnetic"}, "notes_on_the_results": {"notes": ["The remaining notes are on the crystal's structure and ground state.", "Without a U, the gap in r²SCAN of a compound with moments on an open d shell can be several times too narrow."]}, "run_times": {"this_property": ["The learned potential PET-OMat, first guess at the structure, which DFT may not use (20 atoms): 13 s on 4 vCPUs (AMD EPYC).", "The learned potential PET-OMat, screening and relaxations of candidate slabs, 4 runs: from 60 s (at most 96 atoms, 1 face) to 5.2 min (at most 200 atoms, 5 faces) on 16 vCPUs, summing to 10 min.", "r²SCAN relaxation in a fixed cell, 8 runs (spin-polarised, cell with vacuum): from 41 s (40 atoms, 25 k-points, 4 steps) to 6.0 min (100 atoms, 15 k-points, 4 steps) on 16 vCPUs (AMD EPYC), summing to 24 min.", "r²SCAN single point, 16 runs (spin-polarised): from 15 s (20 atoms, 126 k-points) to 8.0 min (100 atoms, 18 k-points, cell with vacuum) on 16 vCPUs (AMD EPYC), summing to 34 min.", "r²SCAN single point with band energies, 5 runs (spin-polarised): from 14 s (20 atoms, 108 k-points, bands at 1 k-point) to 13 min (100 atoms, 18 k-points, bands at 22 k-points, cell with vacuum) on 16 vCPUs (AMD EPYC), summing to 33 min.", "r²SCAN single point with band energies (20 atoms, 40 k-points, bands at 1 k-point, spin-polarised): 16 s on 4 vCPUs (AMD EPYC).", "HSE06 single point with band energies (20 atoms, 40 k-points, bands at 9 k-points, spin-polarised): 79 s on 16 vCPUs (AMD EPYC).", "HSE06 single point (40 atoms, 16 k-points, spin-polarised, cell with vacuum): 56 min on 16 vCPUs (AMD EPYC).", "HSE06 single point, unfinished, 3 runs (60 atoms, spin-polarised, cell with vacuum): from 5.0 h (6 k-points) to 6.7 h (8 k-points) on 16 vCPUs (AMD EPYC), summing to 17 h.", "HSE06 single point, with its SCF unconverged (60 atoms, 8 k-points, spin-polarised, cell with vacuum): 19 min on 16 vCPUs (AMD EPYC).", "Together these used 314 vCPU-hours.", "These runs were for 4 cuts of its faces together."]}}